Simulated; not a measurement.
{"formula": "Ba5Bi3", "space_group": "P6_3/mcm", "property": "relaxed structure and formation energy", "method": {"name": "r²SCAN+rVV10", "program": "our DFT code", "known_error": "On compounds with a large volume per atom in our tests, it missed measured formation enthalpies by 0.06 eV per atom and volumes by 1.7% on average. Its competing phases and elements may have used any of our builds. Put on one zero, their energies agreed within 0.13 meV per atom in nine of ten, but about one magnetic run in fifty ended in another state."}, "notes": ["The values with spin–orbit coupling rest on a further run, with no atom moved and the spins started along c. All the others leave it out. In our tests on six compounds, our DFT code and VASP differed by 0.01 eV per atom on average in the coupling's effect on the formation energy.", "Without spin–orbit coupling, which lowers free atoms of Tl, Pb, Bi and Po, the cohesive energy is too high.", "A label such as Ba1 counts that element's sites, in the structure's order.", "The formation energy is relative to bcc Ba and rhombohedral Bi.", "Its gap is called direct or indirect in the zone of the magnetic cell, which is twice as large as the crystal's primitive cell and folds its bands.", "Its band edges weren't searched for again with spin–orbit coupling, so its gap with that may be too wide. Its two gaps alone don't show whether spin–orbit coupling has inverted the bands.", "Without spin–orbit coupling, the gap in r²SCAN+rVV10 of a compound of Pb, Bi or Po can be far wider than the real one, as it is in PbTe and Bi₂Te₃.", "With spin–orbit coupling a gap in r²SCAN+rVV10 is usually too narrow, unless the bands are inverted, so it needn't be nearer the real one than the gap without.", "r²SCAN+rVV10 can choose the wrong magnetic order, or give one to a crystal that really has none."], "values": {"formation_energy_eV_per_atom": -1.157, "energy_above_hull_meV_per_atom": 0, "cohesive_energy_eV_per_atom": 3.5, "band_gap_eV": 0.43, "gap_is_direct": true, "least_direct_gap_eV": 0.43, "density_g_per_cm3": 6.18, "volume_Å3_per_atom": 44.14, "magnetic_order": "antiferromagnetic", "kind_of_order_is_decided_in_this_method": true, "net_moment_μB_per_formula_unit": 0.0, "formation_energy_with_spin_orbit_eV_per_atom": -1.141, "band_gap_with_spin_orbit_eV": 0.26, "dimensions_of_bonding": 3, "is_polar": false, "nearest_neighbours_Å": {"Ba–Bi": 3.5}, "neighbours": {"Ba1": "6 Bi at 3.71 Å and 8 Ba (2 at 3.92 and 6 at 4.33 Å)", "Ba2": "5 Bi (2 at 3.50, 1 at 3.61 and 2 at 4.16 Å) and 6 Ba (4 at 4.33 and 2 at 4.50 Å)", "Bi": "9 Ba (7 at 3.50 to 3.71 and 2 at 4.16 Å)"}, "lowest_mixture_of_other_formulas": [{"formula": "Ba3Bi2", "space_group": "I-42d", "share_of_atoms": 0.625, "formation_energy_eV_per_atom": -1.177, "structure_is_by_analogy": true}, {"formula": "Ba2Bi", "space_group": "I4/mmm", "share_of_atoms": 0.375, "formation_energy_eV_per_atom": -1.006, "structure_is_from": "the Materials Project"}], "energy_above_that_mixture_meV_per_atom": null}, "measured": ["Measured: density 6.31 g/cm³ (Mn5Si3 type, X-ray diffraction)."], "structure": {"cell": {"a": 10.196, "c": 7.844}, "sites": [["Ba", "4d", "1/3", "2/3", 0], ["Ba", "6g", 0.2548, 0, 0.25], ["Bi", "6g", 0.6092, 0, 0.25]], "relaxed_in": "r²SCAN+rVV10", "before_relaxation": {"source": "a calculated one from the Materials Project", "space_group": "P6_3/mcm", "cell": {"a": 10.289, "c": 7.989}, "sites": [["Ba", "4d", "1/3", "2/3", 0], ["Ba", "6g", 0.2543, 0, 0.25], ["Bi", "6g", 0.6089, 0, 0.25]]}}, "notes_on_the_results": {"notes": ["DFT reaches this structure both by itself and after a learned potential has taken the relaxation's first steps. No distortion of lower symmetry was looked for, except any that an order of spins or orbitals brings, so the crystal may be unstable against one.", "The hull is built from a list of measured and predicted phases of these elements, in the same method. Most of those were relaxed by a learned potential and then loosely by DFT, which in a few left the potential's cell as it was. Unlike the crystal, the competing phases and elements weren't searched for opposed orders of spins that no one atom holds, which could lower some of them.", "Another structure of this formula, one built by analogy with a form of Sr₅Bi₃, in space group Pnma, lies 17 meV per atom above the crystal.", "Each spin is spread over several atoms or lies between them. The spin density's absolute value adds up to 0.88 μB per formula unit, and the moments within atomic spheres, without their signs, to 0.10. The state that counts as parallel spins has a net moment of 1.00 μB per formula unit."]}, "run_times": {"relaxation_and_ground_state": ["Our DFT code, r²SCAN+rVV10 single point, 30 runs: from 13 s (16 atoms, 36 k-points, light settings) to 6.8 min (32 atoms, 48 k-points, spin-polarised) on 4 vCPUs, summing to 42 min.", "Our DFT code, r²SCAN+rVV10 single point, 3 runs (32 atoms, spin-polarised): from 2.0 min to 3.9 min (both of those: 144 k-points) on 16 vCPUs (Intel Xeon), summing to 8.7 min.", "Our DFT code, r²SCAN+rVV10 relaxation, 3 runs (16 atoms): from 25 s (36 k-points, 6 steps) to 2.0 min (80 k-points, spin-polarised, 2 steps) on 4 vCPUs, summing to 3.7 min.", "Our DFT code, r²SCAN+rVV10 relaxation (16 atoms, 36 k-points, spin-polarised, 3 steps): 4 s on one H100 GPU.", "Our DFT code, r²SCAN+rVV10 relaxation, 3 runs: from 9 s (16 atoms, 80 k-points, 4 steps) to 3.0 min (32 atoms, 48 k-points, spin-polarised, 3 steps) on 16 vCPUs, summing to 3.4 min.", "Our DFT code, r²SCAN+rVV10 single point with band energies, 3 runs (32 atoms, spin-polarised): from 75 s (16 k-points, bands at 9 k-points) to 9.0 min (48 k-points, bands at 35 k-points) on 16 vCPUs (Intel Xeon), summing to 13 min.", "Our DFT code, r²SCAN+rVV10+SOC single point with band energies (32 atoms, 16 k-points, bands at 9 k-points): 38 min on 16 vCPUs (Intel Xeon).", "Together these used 20 vCPU-hours and 4 s of an H100."]}}